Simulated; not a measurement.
{"fragment": "AlF2", "formula": "AlF2", "face": "D0₂₃-ZrAl₃(110)", "about": "Part of a network of reactions for the thermal atomic layer deposition of ZrAl3 on itself. The slab was cut from the crystal at rev-vdW-DF2's lattice (a = 4.007, c = 17.296 Å), and is 8.6 Å thick, with its lowest 57% of atoms held and Al outermost. In rev-vdW-DF2 it had the lowest surface energy of 26 endings of 5 low-index faces that aren't polar, each in its smallest cell, at chemical potentials midway between those of the film's equilibria with its two neighbouring solids. In rev-vdW-DF2's tests of this slab with Cl, CO and an adatom, a finer k-mesh than the energies' moved an energy of adsorption by up to 0.03 eV (1.9%), a wider cell (where the site was the same) by 0.01 eV (0.7%), and more held layers by 0.05 eV (3.6%), where the percentages are of those energies' mean size. The film is taken to be this form of the crystal, though it may grow in another, or be amorphous.", "method": "Plane-wave PAW DFT. rev-vdW-DF2 made the structures and vibrations, from starts that learned potentials proposed, and r²SCAN+rVV10, optB88-vdW and RPBE are single points on those structures. optB88-vdW is close kin to rev-vdW-DF2, so their agreement shows little, and RPBE has no dispersion, so it binds large fragments too weakly. A star marks what is adsorbed. Each fragment is alone in its cell on a clean face, where a film that grows is crowded and rough. Energies are electronic, with no zero-point energy unless they say so. The slab is Al66Zr18, with its lowest 48 atoms held, in a cell of 1.47 nm² by 25 Å, with a dipole correction. Its k-mesh is 2×2 shifted for structures and 3×3 shifted for energies, which are extrapolated from a Gaussian smearing of 0.2 eV. Each energy had a search for lower electronic states. rev-vdW-DF2's also tested for a magnet, and the other methods have spin only where it found one. Free molecules and solids were relaxed in rev-vdW-DF2 too, in cells and meshes of their own, and each method has one cutoff for them and the slab. Atoms count as bonded within 1.22 times the sum of their covalent radii plus 0.1 Å, and hollows of different stacking aren't told apart. Wavenumbers are with the slab held still, so by the reduced mass the stretch of a bond to one of its atoms is too low, by up to about half where that atom is much the lighter.", "search": "The learned potential PET-MAD relaxed 112 starts, which were made by docking it at random sites. It then tried 64 changes to the lowest. Another learned potential relaxed 144 more starts. DFT relaxed 4 of the proposed structures.", "known_errors": ["Against 9 binding energies of H, O and small molecules on Ru, Rh and Ir, derived from measurements, the mean absolute error was 0.33 eV (29% of the mean size) in rev-vdW-DF2, 0.49 (43%) in r²SCAN+rVV10, 0.33 (29%) in optB88-vdW and 0.29 (25%) in RPBE. In rev-vdW-DF2, all of them were too strong. RPBE's error is mostly that of NH₃ and two alkanes, which it binds too weakly or not at all. In rev-vdW-DF2, 7 differences between them of over 0.2 eV (0.61 on average) were 25% off, and 100% had the right sign. So rev-vdW-DF2 missed our pass mark (0.2 eV and 25%, with differences under 50% off and 85% right in sign). Trends between faces are barely tested. No measured case had a halogen, a precursor or a large ligand, or was on Mo or a compound.", "In all 26 whole reactions that were checked against tabulated enthalpies (of metal halides, carbonyls and RuO₄), all four methods put the way from the gaseous precursor to the film too far uphill, by a mean 1.6 to 1.9 eV a molecule (47% to 57% of the mean size). Their spread doesn't show this error, and how it's shared among the steps is unknown.", "A random 75 early fragments were searched again, about three times as hard and from another seed. In rev-vdW-DF2 that found a state over 0.1 eV lower (3% of a mean formation energy) in 6 of them, by at most 0.8 eV. The larger ones among them had had about 50 to 65 starts on PET-MAD, where later ones have 112."], "first_starts_that_became_something_else_on_PET-MAD": {"AlF* + F*": 6}, "formation_energy_eV": {"reaction": "Al(solid) + 2 HF(g) → AlF2* + H2(g)", "rev-vdW-DF2": -3.83, "r²SCAN+rVV10": -3.99, "optB88-vdW": -4.06, "RPBE": -3.36, "range": "0.70 eV, 18% of their mean size (0.23 eV without RPBE)", "signs": "agree"}, "in_rev-vdW-DF2": {"bonded": "Al to 4 Al and 1 Zr; F to 1 Al", "bonds_to_the_slab_Å": {"Al1–Zr(s)": [2.75], "Al1–Al(s)": [2.81, 2.97, 3.0, 3.17], "F2–Al(s)": [1.9]}, "own_bonds_Å": {"Al1–F2": 1.84, "Al1–F3": 1.67}, "bader_charge_e": -0.67, "bader_charges_e": {"Al1": 1.18, "F2": -0.97, "F3": -0.88}, "work_function_eV": {"clean": 4.21, "with_it": 4.62}, "d_band_centre_of_the_bonded_atoms_when_clean_eV": 1.24, "largest_move_of_a_slab_atom_Å": 0.18, "poses_and_their_eV_above_it_on_the_structures_mesh": [["Al to 4 Al and 1 Zr; F to 1 Al", 0.0], ["Al to 3 Al and 1 Zr; F to 1 Al", 0.06], ["Al to 2 Al and 1 Zr; F to 1 Al (×2)", 0.3], ["Al to 2 Al and 1 Zr; F to 1 Al (×2)", 0.37]], "structure_Å": "Al1 0.00 0.00 1.25; F2 0.18 -1.79 1.61; F3 0.12 0.72 2.76; Zr(s) -0.12 0.34 -1.47; Al(s) -0.64 2.84 -0.01; Al(s) -2.62 0.77 0.03; Al(s) 2.51 -0.19 -0.34; Al(s) 0.43 -2.38 -0.18"}, "run_times": ["a search for a fragment's poses with the learned potential PET-MAD (87 atoms): 546 s on 16 vCPUs (Intel Xeon).", "relaxations with a learned potential, and not DFT (87 atoms): 9 s on one shared H100.", "rev-vdW-DF2 relaxation of a slab, 5 runs (84 to 87 atoms): 34 to 188 s each on 16 vCPUs (AMD EPYC, Intel Xeon).", "rev-vdW-DF2 single point on a slab, with a search for lower electronic states, 4 runs (84 to 87 atoms): 63 to 272 s each on 16 vCPUs (AMD EPYC, Intel Xeon).", "r²SCAN+rVV10 single point on a slab, with a search for lower electronic states, 2 runs (84 to 87 atoms): 99 to 151 s each on 16 vCPUs (AMD EPYC, Intel Xeon).", "optB88-vdW single point on a slab, with a search for lower electronic states, 2 runs (84 to 87 atoms): 56 to 68 s each on 16 vCPUs (AMD EPYC, Intel Xeon).", "RPBE single point on a slab, with a search for lower electronic states, 2 runs (84 to 87 atoms): 31 to 41 s each on 16 vCPUs (AMD EPYC, Intel Xeon).", "rev-vdW-DF2 force constants of an adsorbate by finite differences in the DFT code (87 atoms): 252 s on 16 vCPUs (AMD EPYC)."]}